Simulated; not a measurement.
{"formula": "TlYP2S6", "space_group": "P2_1", "property": "electric field gradients and quadrupole couplings", "method": {"name": "r²SCAN", "program": "dft", "known_error": "In our tests on 74 crystals, 83 quadrupole couplings of various elements lay typically 10% from the measured ones, and within 25% four times in five, though small ones can be far off."}, "notes": ["The gradients are for atoms at rest. Vzz is the tensor's principal value of largest size. A coupling is the size of eQVzz/h, for the isotope's tabulated quadrupole moment Q (Stone, IAEA, INDC(NDS)-0833, 2021). A site's number counts its element's sites in the structure's order.", "Spin–orbit coupling is left out, which can move the gradients at and beside Tl. In our tests it moved some heavy elements' by next to nothing, and Bi's in Bi₂Se₃ by over half.", "We haven't compared a gradient at Tl with measurement, so the known error doesn't cover it.", "The remaining notes are on the crystal's structure and ground state.", "The gap in r²SCAN is typically 20 to 30% too narrow, by our tests."], "caution": "Some of these results are doubtful; see the notes after them.", "values": {"sites": {"Tl": {"Vzz_1e21_V_per_m2": -4.06, "asymmetry": 0.89}, "Y": {"Vzz_1e21_V_per_m2": 3.59, "asymmetry": 0.57}, "P1": {"Vzz_1e21_V_per_m2": -2.41, "asymmetry": 0.64}, "P2": {"Vzz_1e21_V_per_m2": -1.74, "asymmetry": 1.0}, "S1": {"Vzz_1e21_V_per_m2": 17.7, "asymmetry": 0.29, "Vzz_axis": "towards a neighbouring P", "isotope": "33S", "quadrupole_coupling_size_MHz": 29.7, "highest_NQR_line_MHz": 15.1}, "S2": {"Vzz_1e21_V_per_m2": 16.8, "asymmetry": 0.22, "Vzz_axis": "towards a neighbouring P", "isotope": "33S", "quadrupole_coupling_size_MHz": 28.2, "highest_NQR_line_MHz": 14.2}, "S3": {"Vzz_1e21_V_per_m2": 17.2, "asymmetry": 0.34, "Vzz_axis": "towards a neighbouring P", "isotope": "33S", "quadrupole_coupling_size_MHz": 28.8, "highest_NQR_line_MHz": 14.7}, "S4": {"Vzz_1e21_V_per_m2": 17.4, "asymmetry": 0.23, "Vzz_axis": "towards a neighbouring P", "isotope": "33S", "quadrupole_coupling_size_MHz": 29.2, "highest_NQR_line_MHz": 14.7}, "S5": {"Vzz_1e21_V_per_m2": 17.2, "asymmetry": 0.19, "Vzz_axis": "towards a neighbouring P", "isotope": "33S", "quadrupole_coupling_size_MHz": 28.9, "highest_NQR_line_MHz": 14.6}, "S6": {"Vzz_1e21_V_per_m2": 16.6, "asymmetry": 0.03, "Vzz_axis": "towards a neighbouring P", "isotope": "33S", "quadrupole_coupling_size_MHz": 27.8, "highest_NQR_line_MHz": 13.9}}}, "structure": {"cell": {"a": 6.5, "b": 7.318, "c": 10.138, "beta": 92.95}, "sites": [["Tl", "2a", 0.1872, 0, 0.4992], ["Y", "2a", 0.2851, 0.774, 0.9984], ["P", "2a", 0.1714, 0.2861, 0.8314], ["P", "2a", 0.3021, 0.5123, 0.7141], ["S", "2a", 0.099, 0.6989, 0.2485], ["S", "2a", 0.098, 0.7149, 0.7369], ["S", "2a", 0.1269, 0.4059, 0.011], ["S", "2a", 0.3374, 0.4261, 0.5319], ["S", "2a", 0.4008, 0.093, 0.8391], ["S", "2a", 0.4435, 0.0801, 0.1663]], "relaxed_in": "r²SCAN", "starting_structure": "a guess, made by putting other elements into another crystal's structure, and relaxing or resizing it with learned potentials"}, "ground_state": {"method": "r²SCAN", "program": "dft", "energy_above_hull_meV_per_atom": 0, "magnetic_order": "none"}, "notes_on_the_results": {"notes": ["By Löwdin's projections, S1's p orbital along the axis of Vzz holds 1.17 electrons, and the two across it 1.69 each on average; S4's p orbital along the axis of Vzz holds 1.17 electrons, and the two across it 1.69 each on average; S5's p orbital along the axis of Vzz holds 1.20 electrons, and the two across it 1.70 each on average. These counts move charge from anions to cations, so they compare only between sites with like neighbours, and to about 0.03 electron. In our tests such counts followed large changes of a gradient, but not always those of about 10%.", "Where the asymmetry is near 1, Vzz's sign and axis say little."]}, "run_times": {"this_property": ["r²SCAN single point with electric field gradients (20 atoms, 90 k-points): 9 s on 16 vCPUs (AMD EPYC).", "r²SCAN single point (20 atoms, 90 k-points): 41 s on 16 vCPUs (Intel Xeon).", "Together these used 13 vCPU-minutes."]}}